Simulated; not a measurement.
{"material": "amorphous SiO₂/largely crystalline HfO₂ with an oxide layer of Ga, at 10.9×10¹⁴ cations/cm²", "family": "thinner and thicker dipole layers between amorphous silica and largely crystalline hafnia", "design": {"dopant": "Ga", "codopant": null, "share": 50, "cations": 12}, "added_cations_1e14_per_cm2": {"Ga": 10.88}, "method": "Learned potentials made this structure. NEP89 quenched the two films, and PET-MAD relaxed them, and then, with every mass set to 25 u, melted the middle of the stack at 5000 K, held it at 3200 K for 4.5 ps, cooled it to 1400 K in 9 ps and then to 100 K, and relaxed it. r²SCAN at 500 eV (PAW, Γ point, dipole correction) then relaxed it for up to 12 steps, towards 0.12 eV/Å. Atoms tagged 0 stayed where the potentials put them, and those tagged 2 moved as one body. The undoped stacks' and crystalline oxides' values were calculated beforehand in the DFT code, with the same PAW files. A threshold shift is the vacuum step of a blank, which is the same stack with a layer of HfO₂, less this stack's. The blank's layer has as many cations as this one. What HSE06 adds to the blank is taken from a blank with eight. No cell was tested for whether bonds still join the silica to the hafnia.", "check_against_measurements": "At this dose the method failed its check. With La, Al and Y, mean shifts from the blank were 0.37 V off, where predicting no shift gives 0.29, though the three came out in the measured order. From the stack with no layer, which wasn't the check's zero, they were 0.20 V off. The measured values were interpolated or scaled from other doses, and the other elements and quantities are unchecked at this one. No measured shift was compared for Ga.", "limits": "There is no silicon channel, gate metal or fixed charge, and the layer was put at the interface by hand. The potentials have no explicit long-range electrostatics. PET-MAD's energies favour large dipoles more than r²SCAN's do, so it probably exaggerates differences between layers. The slab's free faces can set its gap. The melt's height is fixed by an assumed volume for each oxide, which the added thickness mostly repeats.", "note": "This is one small glass. Its step scatters from glass to glass by 0.6 to 1.2 V, depending on the layer, so only the mean of many is a prediction. A state's shares are as the DFT code divides it among the atoms, and another division would give other shares.", "zero_of_the_shifts": "The blank only adds HfO₂ to HfO₂, which should shift nothing, yet its vacuum step lies 0.41 ± 0.05 V from that of the stack with no layer, for an unknown cause. So the zero of these shifts is unsure by about that much, and those from the blank were mostly more negative than the measured ones.", "threshold_shift_of_all_cells_V": {"mean": 0.132, "standard_error": 0.076, "cells": 128, "mean_from_the_stack_with_no_layer": 0.542}, "r2SCAN": {"vacuum_step_hafnia_less_silica_eV": -0.989, "slab_gap_eV": 3.481, "highest_filled_state_shares": {"O": 0.94, "Si": 0.0, "Hf": 0.01, "Ga": 0.05}, "lowest_empty_state_shares": {"O": 0.55, "Si": 0.03, "Hf": 0.04, "Ga": 0.37}, "threshold_shift_V": 0.288, "largest_force_left_eV_per_angstrom": 0.111, "dopants": {"Ga": {"effective_coordination_number": 4.09, "oxygen_bond_angstrom": 1.883, "share_of_its_oxygens_on_Si": 0.31, "share_of_its_oxygens_on_Hf": 0.52}}, "Si_O_Si_bridges": 43, "oxygens_on_one_Si": 10, "O_O_bonds": 0}, "structure_from_the_learned_potentials": {"cell_angstrom": [10.5, 10.5, 30.0], "elements": "O O O O O O Si Si O Si Si O Si Si O O O Si O O O O O Si O Si O O O O O O Si O O Si Si Si O Si O O O O Si O O O Si O O Si Si Si O Si O O O Si O Si O O O Si O O O Si O O O Hf O Hf O O Hf O O O O O Hf Hf O O O O O O Hf O Hf O O O O Hf O O O O O O Hf Hf Hf Hf O O Hf O O O Hf Hf O O O Hf O O O Hf Hf Hf O Hf O O O Hf Hf O O Hf O O O O O Hf O Ga O O Ga O O O O O O O Ga O O Ga O O O Ga O Ga Ga Ga Ga Ga Ga Ga O O", "tags": "010010110101110000001111100001100101110110010101000011100010001111111111211221122212122212112112111122211112121122222122212122222121121112112111111111111111111111111111111111", "positions_angstrom": [[6.141, 8.973, 7.542], [1.519, 5.124, 15.212], [9.391, 1.949, 9.302], [10.166, 5.298, 6.496], [1.124, 7.67, 10.016], [6.963, 2.756, 8.655], [8.278, 3.252, 9.427], [3.117, 10.004, 13.27], [1.742, 6.793, 5.724], [4.117, 8.866, 10.77], [8.683, 5.002, 7.102], [8.905, 0.476, 11.428], [9.933, 1.707, 15.258], [1.899, 1.591, 17.002], [5.403, 3.307, 6.697], [3.148, 7.397, 7.901], [1.824, 9.548, 8.225], [3.17, 6.574, 6.496], [3.683, 3.306, 8.675], [4.172, 9.455, 9.292], [5.572, 9.241, 11.373], [5.914, 6.438, 16.158], [8.634, 6.805, 12.641], [3.323, 3.901, 10.167], [6.604, 6.439, 10.736], [0.199, 6.823, 6.246], [8.494, 9.266, 6.818], [4.538, 7.1, 5.768], [6.724, 8.22, 5.247], [4.846, 2.238, 12.624], [2.444, 2.683, 15.925], [7.877, 6.436, 6.881], [0.592, 8.653, 8.812], [2.764, 2.69, 11.083], [10.077, 9.801, 9.296], [9.024, 0.408, 9.811], [2.167, 6.67, 10.797], [5.952, 9.24, 12.945], [7.638, 0.006, 9.056], [7.098, 6.534, 12.283], [7.234, 10.141, 13.234], [3.407, 5.007, 6.748], [8.854, 4.558, 8.676], [2.317, 5.182, 10.102], [5.357, 8.448, 6.185], [5.553, 1.689, 16.507], [4.016, 9.436, 6.527], [4.369, 8.75, 16.633], [8.147, 7.855, 6.036], [7.968, 3.675, 6.417], [6.979, 1.038, 6.709], [7.304, 10.127, 7.53], [3.256, 2.383, 12.609], [6.044, 5.031, 10.097], [9.466, 0.687, 14.089], [4.506, 4.257, 7.664], [0.11, 7.644, 7.648], [5.345, 5.358, 8.577], [6.198, 7.617, 13.181], [3.329, 9.028, 7.976], [9.567, 7.525, 5.268], [6.842, 2.643, 7.045], [7.344, 4.026, 10.581], [2.233, 9.071, 14.269], [3.69, 7.306, 10.757], [8.308, 0.811, 12.915], [4.742, 4.411, 10.852], [2.995, 9.568, 11.723], [6.518, 5.175, 13.029], [1.706, 3.586, 14.805], [1.692, 6.502, 12.314], [2.621, 1.043, 13.302], [10.316, 3.559, 24.751], [3.301, 9.112, 19.659], [7.933, 2.102, 18.768], [10.314, 10.25, 23.226], [5.065, 9.131, 22.938], [6.891, 7.787, 20.88], [5.115, 6.658, 20.694], [5.064, 6.409, 22.739], [5.065, 3.88, 22.929], [6.813, 3.56, 24.749], [3.855, 4.737, 17.185], [8.564, 9.135, 22.933], [5.013, 1.434, 20.602], [6.814, 4.998, 23.219], [10.317, 6.366, 24.691], [10.312, 1.116, 24.703], [6.83, 5.253, 21.125], [1.564, 9.13, 22.934], [10.358, 5.247, 21.08], [3.273, 5.244, 21.016], [1.564, 7.657, 24.323], [3.313, 0.037, 21.11], [3.391, 4.05, 19.253], [8.565, 3.884, 22.937], [1.776, 7.883, 19.192], [10.198, 7.845, 17.604], [5.133, 5.211, 19.317], [6.734, 9.161, 19.279], [5.072, 1.158, 22.742], [8.564, 6.412, 22.736], [3.312, 8.806, 24.753], [6.733, 10.495, 20.942], [0.336, 7.24, 14.84], [10.139, 7.71, 20.593], [6.762, 3.891, 19.48], [1.564, 2.41, 24.328], [8.474, 6.504, 20.577], [5.064, 7.659, 24.326], [7.711, 2.298, 13.021], [6.861, 3.999, 17.337], [10.317, 4.996, 23.22], [3.315, 6.363, 24.695], [1.569, 6.407, 22.737], [10.313, 8.807, 24.75], [3.314, 10.244, 23.225], [10.46, 9.046, 19.173], [6.814, 6.366, 24.694], [6.815, 8.808, 24.752], [8.566, 1.164, 22.742], [1.516, 1.349, 20.517], [1.566, 3.877, 22.933], [2.274, 7.273, 16.668], [3.316, 3.557, 24.75], [3.316, 4.996, 23.22], [8.564, 7.662, 24.321], [5.066, 2.412, 24.324], [3.317, 1.115, 24.694], [8.549, 1.182, 20.536], [1.561, 1.157, 22.745], [3.351, 7.761, 21.125], [8.668, 10.041, 19.254], [6.815, 10.25, 23.227], [0.42, 6.256, 16.711], [10.292, 4.307, 17.432], [2.621, 3.603, 13.48], [8.565, 2.412, 24.328], [1.558, 10.349, 19.143], [10.347, 0.093, 21.094], [6.819, 1.117, 24.702], [6.8, 10.118, 17.361], [6.793, 2.505, 20.954], [1.583, 6.514, 20.656], [4.673, 9.8, 13.771], [4.066, 6.618, 16.586], [0.406, 1.096, 16.442], [8.576, 4.902, 19.273], [10.352, 4.173, 19.381], [8.808, 5.846, 15.969], [4.838, 0.025, 19.035], [8.018, 8.312, 15.325], [3.785, 6.554, 14.62], [1.544, 5.117, 19.083], [2.868, 0.269, 16.778], [4.957, 8.008, 19.15], [5.455, 5.813, 14.448], [7.659, 7.457, 18.517], [3.204, 2.559, 20.732], [2.658, 9.012, 16.043], [2.054, 2.309, 18.454], [5.041, 2.748, 18.995], [0.21, 2.96, 14.59], [5.181, 3.547, 16.589], [10.311, 2.493, 20.184], [4.917, 10.491, 17.087], [6.195, 3.231, 13.257], [9.095, 7.297, 14.34], [7.554, 7.235, 16.698], [1.984, 6.659, 14.06], [7.318, 1.395, 17.19], [8.584, 4.15, 16.758], [8.573, 2.297, 16.021], [5.424, 3.953, 14.811]]}, "structure_after_r2SCAN": {"cell_angstrom": [10.5, 10.5, 30.0], "elements": "O O O O O O Si Si O Si Si O Si Si O O O Si O O O O O Si O Si O O O O O O Si O O Si Si Si O Si O O O O Si O O O Si O O Si Si Si O Si O O O Si O Si O O O Si O O O Si O O O Hf O Hf O O Hf O O O O O Hf Hf O O O O O O Hf O Hf O O O O Hf O O O O O O Hf Hf Hf Hf O O Hf O O O Hf Hf O O O Hf O O O Hf Hf Hf O Hf O O O Hf Hf O O Hf O O O O O Hf O Ga O O Ga O O O O O O O Ga O O Ga O O O Ga O Ga Ga Ga Ga Ga Ga Ga O O", "tags": "010010110101110000001111100001100101110110010101000011100010001111111111211221122212122212112112111122211112121122222122212122222121121112112111111111111111111111111111111111", "positions_angstrom": [[6.141, 8.973, 7.542], [1.411, 5.028, 15.209], [9.391, 1.949, 9.302], [10.166, 5.298, 6.496], [1.108, 7.66, 10.009], [6.963, 2.756, 8.655], [8.274, 3.253, 9.432], [3.048, 9.936, 13.241], [1.742, 6.793, 5.724], [4.092, 8.811, 10.752], [8.683, 5.002, 7.102], [8.861, 0.458, 11.425], [9.798, 1.647, 15.252], [1.743, 1.504, 16.986], [5.403, 3.307, 6.697], [3.148, 7.397, 7.901], [1.824, 9.548, 8.225], [3.17, 6.574, 6.496], [3.683, 3.306, 8.675], [4.172, 9.455, 9.292], [5.539, 9.147, 11.376], [5.828, 6.413, 16.141], [8.581, 6.795, 12.655], [3.292, 3.882, 10.16], [6.557, 6.415, 10.766], [0.199, 6.823, 6.246], [8.494, 9.266, 6.818], [4.538, 7.1, 5.768], [6.724, 8.22, 5.247], [4.769, 2.205, 12.622], [2.331, 2.57, 15.897], [7.877, 6.436, 6.881], [0.592, 8.653, 8.812], [2.716, 2.666, 11.055], [10.077, 9.801, 9.296], [9.021, 0.407, 9.814], [2.133, 6.634, 10.782], [5.888, 9.164, 12.953], [7.638, 0.006, 9.056], [7.056, 6.482, 12.31], [7.179, 10.058, 13.203], [3.407, 5.007, 6.748], [8.854, 4.558, 8.676], [2.276, 5.153, 10.074], [5.357, 8.448, 6.185], [5.378, 1.626, 16.458], [4.016, 9.436, 6.527], [4.26, 8.695, 16.543], [8.147, 7.855, 6.036], [7.968, 3.675, 6.417], [6.979, 1.038, 6.709], [7.304, 10.127, 7.53], [3.18, 2.33, 12.585], [6.016, 5.018, 10.108], [9.372, 0.616, 14.083], [4.506, 4.257, 7.664], [0.11, 7.644, 7.648], [5.345, 5.358, 8.577], [6.125, 7.542, 13.218], [3.329, 9.028, 7.976], [9.567, 7.525, 5.268], [6.842, 2.643, 7.045], [7.333, 4.027, 10.576], [2.145, 9.028, 14.234], [3.66, 7.255, 10.712], [8.228, 0.753, 12.908], [4.708, 4.395, 10.851], [2.955, 9.489, 11.695], [6.5, 5.117, 13.051], [1.592, 3.492, 14.788], [1.655, 6.447, 12.293], [2.551, 0.973, 13.238], [10.083, 3.497, 24.702], [3.082, 9.059, 19.609], [7.732, 2.032, 18.741], [10.081, 10.188, 23.176], [4.832, 9.069, 22.889], [6.665, 7.736, 20.845], [4.895, 6.607, 20.649], [4.831, 6.347, 22.69], [4.832, 3.818, 22.88], [6.579, 3.498, 24.699], [3.702, 4.688, 17.135], [8.331, 9.073, 22.884], [4.792, 1.383, 20.554], [6.581, 4.936, 23.17], [10.084, 6.304, 24.642], [10.079, 1.054, 24.653], [6.616, 5.197, 21.071], [1.33, 9.068, 22.885], [10.149, 5.179, 21.021], [3.034, 5.184, 20.96], [1.33, 7.595, 24.273], [3.09, -0.017, 21.056], [3.176, 3.998, 19.204], [8.332, 3.823, 22.888], [1.558, 7.835, 19.159], [10.021, 7.75, 17.542], [4.918, 5.156, 19.285], [6.528, 9.111, 19.254], [4.839, 1.097, 22.692], [8.331, 6.35, 22.687], [3.078, 8.744, 24.704], [6.509, 10.438, 20.897], [0.281, 7.167, 14.844], [9.922, 7.645, 20.537], [6.548, 3.83, 19.435], [1.331, 2.349, 24.278], [8.248, 6.452, 20.522], [4.831, 7.597, 24.276], [7.612, 2.228, 13.036], [6.69, 3.916, 17.289], [10.084, 4.934, 23.17], [3.082, 6.301, 24.646], [1.336, 6.345, 22.688], [10.08, 8.745, 24.7], [3.081, 10.182, 23.175], [10.24, 8.97, 19.104], [6.581, 6.304, 24.644], [6.582, 8.746, 24.702], [8.332, 1.102, 22.692], [1.296, 1.288, 20.48], [1.333, 3.816, 22.884], [2.17, 7.209, 16.676], [3.083, 3.495, 24.701], [3.082, 4.934, 23.171], [8.33, 7.6, 24.272], [4.833, 2.35, 24.274], [3.084, 1.053, 24.645], [8.341, 1.118, 20.498], [1.327, 1.096, 22.695], [3.128, 7.712, 21.07], [8.459, 9.972, 19.242], [6.582, 10.188, 23.177], [0.331, 6.156, 16.728], [10.117, 4.218, 17.399], [2.502, 3.523, 13.462], [8.332, 2.35, 24.279], [1.316, 10.296, 19.1], [10.132, 0.042, 21.057], [6.586, 1.055, 24.653], [6.632, 10.068, 17.339], [6.568, 2.453, 20.911], [1.358, 6.467, 20.612], [4.603, 9.742, 13.75], [3.977, 6.574, 16.571], [0.254, 1.031, 16.436], [8.366, 4.842, 19.219], [10.143, 4.118, 19.342], [8.705, 5.789, 15.931], [4.634, -0.026, 18.985], [7.958, 8.293, 15.335], [3.684, 6.474, 14.605], [1.331, 5.103, 18.994], [2.699, 0.168, 16.793], [4.745, 7.951, 19.103], [5.38, 5.783, 14.441], [7.501, 7.41, 18.516], [2.994, 2.512, 20.688], [2.53, 8.932, 16.011], [1.868, 2.257, 18.418], [4.828, 2.695, 18.936], [0.093, 2.882, 14.571], [5.003, 3.477, 16.549], [10.105, 2.439, 20.148], [4.757, 10.429, 17.047], [6.113, 3.19, 13.271], [9.042, 7.275, 14.358], [7.481, 7.201, 16.689], [1.893, 6.546, 14.053], [7.142, 1.348, 17.151], [8.413, 4.102, 16.721], [8.429, 2.234, 15.993], [5.31, 3.918, 14.789]]}, "run_times": ["melt and quench of 2 cells with the learned potential PET-MAD, 64 runs (174 atoms): 2,351 to 6,699 s each on 4 vCPUs (AMD EPYC, Intel Xeon).", "r²SCAN relaxation, 128 runs (174 atoms): 99 to 1,350 s each on 16 vCPUs (AMD EPYC, Intel Xeon).", "HSE06 single point, 4 runs (174 atoms): 418 to 975 s each on 16 vCPUs (AMD EPYC, Intel Xeon)."]}